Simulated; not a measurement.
{"formula": "WO(SO4)2", "space_group": "P2_1/c", "property": "surface energy and band edges", "of": {"face": "(1 1 0)", "termination": "2 O (out of 3 O), with O at 0.83 Å, O (out of 3 O) at 0.98 Å and OS at 1.21 Å beneath it as cut"}, "method": {"name": "r²SCAN+rVV10 on a slab, with HSE06 for the band edges that are marked so", "program": "dft", "known_error": "In our tests on ten faces, ionisation energies were on average 0.4 eV off in HSE06 and 0.8 in r²SCAN, and up to 1.1 and 1.7 too low (MgO), and seven faces' affinities 0.3 and 0.4 eV off on average, and up to 0.9 and 1.2; the surface energy is untested."}, "notes": ["The band edges are the crystal's own, and leave out the face's states in the gap.", "Layers, chains or molecules can stay where the learned potential left them, with forces under the limit, so the outer atoms' moves are unsure.", "The cut isn't flat, but goes round some atoms.", "The cut breaks 1.7 W–O (2.20 Å) bonds per nm², for the two new faces together.", "The slab is bare and stoichiometric. A learned potential (PET-OMat) chose its cut and starting positions, from which r²SCAN+rVV10 relaxed it, with its middle held. A reconstruction may have been missed.", "The remaining notes are on the crystal's structure and ground state.", "In a wide-gap oxide of Ti, V, Nb, Ta, Mo or W, the gap in r²SCAN+rVV10 is typically 0 to 15% below the measured edge of absorption, by our tests.", "With spin–orbit coupling a gap in r²SCAN+rVV10 is usually too narrow, so it needn't be nearer the real one than the gap without."], "caution": "The crystal's structure or ground state is in some doubt; see the notes after the results.", "values": {"surface_energy_J_per_m2": 0.26, "ionisation_energy_eV": 9.35, "electron_affinity_eV": 5.12, "ionisation_energy_hse06_eV": 10.26, "electron_affinity_hse06_eV": 4.8, "gap_at_face_eV": 3.6, "filled_surface_states_above_valence_top_eV": 0.63, "tensile_surface_stress_averaged_over_directions_N_per_m": 0.0, "outer_atoms_move_out_from_slab_middle_A": {"O": 0.03}}, "structure": {"cell": {"a": 7.429, "b": 11.686, "c": 8.97, "beta": 124.24}, "sites": [["W", "4e", 0.1699, 0.1476, 0.2518], ["S", "4e", 0.0477, 0.6725, 0.0868], ["S", "4e", 0.3146, 0.5255, 0.6395], ["O", "4e", 0.0295, 0.7489, 0.7127], ["O", "4e", 0.059, 0.0683, 0.3919], ["O", "4e", 0.1152, 0.2124, 0.6032], ["O", "4e", 0.1481, 0.5925, 0.484], ["O", "4e", 0.2535, 0.5203, 0.7778], ["O", "4e", 0.2592, 0.6577, 0.1283], ["O", "4e", 0.2733, 0.1023, 0.0912], ["O", "4e", 0.4043, 0.1962, 0.4315], ["O", "4e", 0.4703, 0.0621, 0.7884]], "relaxed_in": "r²SCAN+rVV10", "starting_structure": "a measured one from the Crystallography Open Database", "slab": {"atoms": 192, "thickness_A": 21.7, "surface_cell": {"a": 8.97, "b": 14.04, "gamma": 109.9}}}, "ground_state": {"method": "r²SCAN+rVV10", "program": "dft", "energy_above_hull_meV_per_atom": 0, "magnetic_order": "none"}, "notes_on_the_results": {"notes": ["The values leave out spin–orbit coupling, which takes the crystal's gap from 4.23 to 4.12 eV, and can move both band edges.", "The remaining notes are on the crystal's structure and ground state.", "The ground state's band edges weren't searched for again with spin–orbit coupling, so its gap with that may be too wide."]}, "run_times": {"this_property": ["The learned potential PET-OMat, first guess at the structure, which DFT may not use (48 atoms): 17 s on 4 vCPUs (Intel Xeon).", "The learned potential PET-OMat, screening and relaxations of candidate slabs, 4 runs: from 11 s (at most 128 atoms) to 15 min (at most 200 atoms, 6 faces) on 16 vCPUs (AMD EPYC), summing to 32 min.", "r²SCAN+rVV10 relaxation in a fixed cell, 4 runs (4 k-points, cell with vacuum): from 52 s (96 atoms, 6 steps) to 3.1 min (144 atoms, 13 steps) on 16 vCPUs (AMD EPYC), summing to 8.6 min.", "r²SCAN+rVV10 single point, 8 runs: from 14 s (48 atoms, 24 k-points) to 94 s (192 atoms, 6 k-points, cell with vacuum) on 16 vCPUs (AMD EPYC), summing to 6.4 min.", "r²SCAN+rVV10 single point with band energies, 4 runs: from 9 s (48 atoms, 12 k-points, bands at 1 k-point) to 3.5 min (192 atoms, 6 k-points, bands at 17 k-points, cell with vacuum) on 16 vCPUs (AMD EPYC), summing to 6.0 min.", "HSE06 single point with band energies (48 atoms, 12 k-points, bands at 3 k-points): 33 s on 32 vCPUs (AMD EPYC).", "HSE06 single point, 2 runs (cell with vacuum): 3.1 min (144 atoms, 2 k-points) and 3.1 min (96 atoms, 4 k-points) on 16 vCPUs (AMD EPYC).", "Together these used 16 vCPU-hours.", "These runs were for 2 cuts of its faces together."]}}